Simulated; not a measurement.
{"formula": "BaErCuS3", "space_group": "Cmcm", "property": "electronic permittivity and Born charges", "method": {"name": "HSE06 perturbation theory, with the ions held, on the structure from r²SCAN", "program": "our DFT code", "known_error": "In our tests of HSE06 on 19 crystals without moments, the electronic permittivity was typically 2% from the measured one, and at worst 35% too low, but no tested crystal had 4f in the core."}, "notes": ["The indices and the reflectance, at normal incidence, hold well below the gap and above the vibrations, and the polarisability is by Clausius and Mossotti's relation. A single permittivity is a mean over directions, and the single index and the reflectance follow from the mean electronic permittivity. The principal indices are listed lowest first, and the birefringence is their spread.", "Tensors have x along a and y in the plane of a and b, and a Born tensor is that of the atom at its site's listed position, with a row for each direction of the field. An element's sites are numbered in the structure's order.", "The structure's stability wasn't tested in HSE06.", "The remaining notes are on the crystal's structure and ground state.", "Er is calculated as trivalent, with its 4f electrons held in the core, so their moment and levels are left out. Its PAW file is pslibrary's, regenerated with an added f projector that was set by agreement with VASP.", "r²SCAN puts Cu's and Ag's filled d levels too high, so such a compound's gap is typically 0.6 to 1.1 eV too narrow, and can close."], "caution": "Some of these results are doubtful; see the notes after them.", "structure": {"cell": {"a": 3.984, "b": 13.522, "c": 10.139}, "sites": [["Ba", "4c", 0, 0.256, 0.25], ["Er", "4a", 0, 0, 0], ["Cu", "4c", 0, 0.5322, 0.25], ["S", "4c", 0, 0.9351, 0.25], ["S", "8f", 0, 0.3696, 0.562]], "relaxed_in": "r²SCAN", "starting_structure": "a calculated one from the Materials Project"}, "values": {"electronic_permittivity": 5.66, "refractive_index": 2.38, "principal_refractive_indices": [2.295, 2.421, 2.423], "birefringence": 0.128, "reflectance_below_the_gap": 0.167, "electronic_polarisability_Å3_per_formula_unit": 19.8, "electronic_permittivity_tensor": [[5.87, 0, 0], [0, 5.27, 0], [0, 0, 5.86]], "born_charges_e": [{"site": "Ba", "mean": 2.92, "tensor": [[2.59, 0, 0], [0, 3.63, 0], [0, 0, 2.56]]}, {"site": "Er", "mean": 3.72, "tensor": [[4.31, 0, 0], [0, 2.4, 0.21], [0, 0.34, 4.46]]}, {"site": "Cu", "mean": 0.42, "tensor": [[0.52, 0, 0], [0, 0.35, 0], [0, 0, 0.4]]}, {"site": "S1", "mean": -2.32, "tensor": [[-2.01, 0, 0], [0, -1.9, 0], [0, 0, -3.04]]}, {"site": "S2", "mean": -2.38, "tensor": [[-2.7, 0, 0], [0, -2.24, 0.26], [0, 0.38, -2.18]]}]}, "ground_state": {"method": "r²SCAN", "program": "our DFT code", "energy_above_hull_meV_per_atom": 0, "magnetic_order_without_4f_moments": "none"}, "notes_on_the_results": {"notes": ["The field's k-mesh was a little too coarse. So HSE06's response is corrected by two thirds of the change that r²SCAN shows from that mesh to a converged one, since HSE06's electronic permittivity changed by about that share in our tests. Uncorrected, the mean electronic permittivity is 5.55.", "Where the gap without exact exchange is narrow or closed, as it is here, HSE06's electronic permittivity can be far off.", "The remaining notes are on the crystal's structure and ground state.", "Learned potentials relaxed some other structures of this formula and put them higher, and DFT didn't calculate them, so one may still be lower."]}, "run_times": {"this_property": ["Our DFT code, HSE06 single point (12 atoms, 24 k-points): 61 s on 16 vCPUs (AMD EPYC).", "Our DFT code, HSE06 DFPT permittivity and Born charges with their ground state (12 atoms, 24 k-points): 18 min on 16 vCPUs (AMD EPYC).", "Our DFT code, r²SCAN DFPT permittivity and Born charges with their ground state, 2 runs (12 atoms): 62 s (24 k-points) and 2.8 min (81 k-points, 160-point k-mesh for the field's response in a reduced basis, 336-point k-mesh for the sum of the electric susceptibility) on 16 vCPUs (AMD EPYC).", "Together these used 6.1 vCPU-hours."]}}